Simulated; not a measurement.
{"series": "Loss of Me from MHMe3 as a radical, in the gas", "what_changes": "the central atom, M", "about": "These values are gathered from the members' own records, and the series may have further members that aren't given here. A pair of members is compared in the methods that have both. The methods disagree on it if two put it in opposite orders, each by more than any stated margin, and it's otherwise too close to tell if one is within that margin. Signs are counted likewise. A percentage is null where the mean size is within the margin. Agreement between methods doesn't show that they're right.", "quantities": [{"quantity": "the reaction's enthalpy at 298 K, in kJ/mol", "methods_and_checks": ["Single points, in Gaussian bases, on PBE0-D3(BJ) structures, with shared vibrational and spin–orbit terms. CCSD(T) is in a triple-zeta basis, with MP2's correction to quadruple zeta. A member may never have been made. The check that follows covers only the members that are marked as within it. On 36 measured main-group bond enthalpies (nearly all to H, halogens or alkyls, and none of them to Ga or In), ωB97M-V is off by a mean of 10 kJ/mol (3.1%), and passes the marks that were set beforehand."], "members": [{"member": "SiHMe3", "note": "It's within the check.", "ωB97M-V": 390.3, "PBE0-D3(BJ)": 368.9, "r²SCAN-D4": 352.7, "ωB97M(2)": 388.8, "CCSD(T)": 379.6}, {"member": "GeHMe3", "note": "It's within the check.", "ωB97M-V": 333.7, "PBE0-D3(BJ)": 326.0, "r²SCAN-D4": 309.2, "ωB97M(2)": 340.9, "CCSD(T)": 336.3}, {"member": "SnHMe3", "note": "It's within the check.", "ωB97M-V": 292.7, "PBE0-D3(BJ)": 283.8, "r²SCAN-D4": 265.4, "ωB97M(2)": 297.4, "CCSD(T)": 292.9}], "agreement": {"margin": 4.0, "all methods": {"on_each_member's_sign": {"agree": 3, "disagree": 0}, "on_each_pair's_order": {"agree": 3, "disagree": 0}}, "PBE0-D3(BJ) against ωB97M-V": {"on_each_member's_sign": {"agree": 3, "disagree": 0}, "on_each_pair's_order": {"agree": 3, "disagree": 0}, "mean_difference": -12.7, "mean_absolute_difference_as_percent_of_the_mean_size": 3.7, "mean_absolute_difference_in_changes_between_members_as_percent_of_their_mean_size": 14.0}, "r²SCAN-D4 against ωB97M-V": {"on_each_member's_sign": {"agree": 3, "disagree": 0}, "on_each_pair's_order": {"agree": 3, "disagree": 0}, "mean_difference": -29.8, "mean_absolute_difference_as_percent_of_the_mean_size": 8.8, "mean_absolute_difference_in_changes_between_members_as_percent_of_their_mean_size": 13.4}, "ωB97M(2) against ωB97M-V": {"on_each_member's_sign": {"agree": 3, "disagree": 0}, "on_each_pair's_order": {"agree": 3, "disagree": 0}, "mean_difference": 3.47, "mean_absolute_difference_as_percent_of_the_mean_size": 1.3, "mean_absolute_difference_in_changes_between_members_as_percent_of_their_mean_size": 8.9}, "CCSD(T) against ωB97M-V": {"on_each_member's_sign": {"agree": 3, "disagree": 0}, "on_each_pair's_order": {"agree": 3, "disagree": 0}, "mean_difference": -2.63, "mean_absolute_difference_as_percent_of_the_mean_size": 1.3, "mean_absolute_difference_in_changes_between_members_as_percent_of_their_mean_size": 13.6}}}, {"quantity": "the length of the bond that breaks, in Å", "methods_and_checks": ["Relaxed in PBE0-D3(BJ), in the DFT code. On 33 measured gas-phase bond lengths, PBE0-D3(BJ) is off by a mean of 0.009 Å (0.5%), and passes the marks that were set beforehand."], "members": [{"member": "SiHMe3", "PBE0-D3(BJ)": 1.873}, {"member": "GeHMe3", "PBE0-D3(BJ)": 1.95}, {"member": "SnHMe3", "PBE0-D3(BJ)": 2.146}]}]}